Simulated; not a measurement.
{"conductor": "Rh (fcc)", "boundary": "Σ3 (112)[1-10] symmetric tilt boundary", "disorientation_deg": 60.0, "guest": "Cl", "series": ["The resistance that guests add to the Σ3 (112)[1-10] symmetric tilt boundary of Rh (fcc)", "The resistance that Cl adds to conductors' grain boundaries"], "method": "Landauer transmission at zero bias between two semi-infinite perfect crystals, from plane-wave PAW DFT in our DFT code, in r²SCAN, PBEsol and LAK (the meta-GGA of Lebeda, Aschebrock and Kümmel), all on one structure. The junction's potential comes from a slab of 62 atoms, with about 15 Å or more of each crystal, k-points that span 38 Å or more, a Gaussian smearing of 0.1 eV and no search for lower electronic states. Each crystal's potential comes from a bulk run of its own. The plane waves fade out smoothly around 450 eV in r²SCAN, 390 eV in PBEsol and 570 eV in LAK. The conductance per area, G, is averaged over the electrons' energies at 300 K, with the atoms at rest, and is summed over 855 inequivalent k-points in r²SCAN, which the program refined. With G₁ and G₂ the perfect crystals' ballistic conductances, the specific resistance is 1/G − (1/G₁ + 1/G₂)/2, a formula that takes the arriving electrons' directions to be randomised. 1 fΩ m² is 10⁻¹⁵ Ω m². Those sizes and methods are of the cell with 5.65 guests per nm². The clean boundary has the same cutoffs, in its own repeat.", "structure_found_by": "The clean boundary is flat, ordered and at 0 K. 2,551 trials on interatomic potentials, ranked by the learned potential PET-MAD, proposed its forms. r²SCAN relaxed the best in a periodic bicrystal, whose boundaries are about 13 Å apart, and this is the lowest that ended soundly, or the simplest that ties with it. It was then set between two perfect crystals at r²SCAN's lattice, which were held at the offset of that bicrystal's grains, and r²SCAN relaxed the 19 Å between them again, in a slab with about 7 Å or more of each. At 1.41 guests per nm², a learned potential proposed the guest's sites, r²SCAN relaxed 6 of them, and the lowest sound one was taken. Each denser cell starts from that site in a smaller repeat, with no new search, so it needn't be the lowest form at its coverage, and whether it would form wasn't calculated. Every cell was relaxed as a bicrystal with guests at one of its two boundaries, whose grains could part and slide, and then between perfect crystals as the clean one was. The guests are an ordered array, and not a random one. The dilute guest had no moment over 0.1 μB, so no cell has spin.", "tests": "On 15 ordered grain boundaries in 11 conductors, 25 Å of each crystal in the slab changed the resistance by at most 0.5%. Relaxing a region about 10 Å thicker around each of those boundaries changed its resistance by at most 2%. As a second code, SIESTA with TBtrans repeated 200 of our smaller ordered boundaries in PBEsol, on the same structures and by the same formula. Of those, 95 had a guest, and 183 were drawn at random. It gave no result on 2 more. Our DFT code's whole resistance differed from SIESTA's by a median 1.3%, and by at most 20%. In seven null tests, in which the guest was the host's own atom in a shaken supercell, the resistance came within 1.5% of the clean boundary's, and our margin for a real change is twice that. Without the refined run, what the guests add in the main method moved by a median 0.2% of the clean boundary's resistance, and by at most 3%, in 51 cells of 19 cases. A null test at copper's coherent twin was then 3.6% off, so without that run the margin is 7% at a boundary that reflects under a tenth.", "lab_check": "We found no usable measurement of what a known amount of an impurity adds to a boundary's resistance. On elemental metals' clean boundaries this method missed its lab check, as in earlier studies, since real polycrystals resisted up to several times as much.", "the_dilute_site": {"about": "In r²SCAN, PBEsol and RPBE, on r²SCAN's structures, scaled to each method's lattice, at a fixed length and at 0 K. A negative energy favours the boundary over the guest's lowest site in the bulk. In 20 tests, twice the area moved such an energy by about 0.04 eV on average (3 to 6% of the mean size), and by 0.2 eV at most. The lab check above isn't of these energies.", "sort": "in place of Rh", "distance_from_the_boundary's_plane_A": 1.39, "segregation_energy_eV": {"r²SCAN": -1.16, "PBEsol": -1.12, "RPBE": -1.04}}, "by_coverage": [{"guests_per_nm2": 1.41, "guests'_spacing_along_their_rows_and_between_those_A": [8.5, 8.3], "doubts": ["Some of these results are doubtful; see the notes after them."], "results": {"r²SCAN": {"specific_resistance_fOhm_m2": 0.423, "conductance_per_fOhm_m2": 1.17, "perfect_crystal's_ballistic_conductance_per_fOhm_m2": 2.31, "percent_of_channels_reflected": 49.5, "program's_estimate_of_the_k_sum's_error_in_the_conductance_percent": 0.8}, "PBEsol": {"specific_resistance_fOhm_m2": 0.434, "conductance_per_fOhm_m2": 1.15, "perfect_crystal's_ballistic_conductance_per_fOhm_m2": 2.29, "percent_of_channels_reflected": 49.9, "program's_estimate_of_the_k_sum's_error_in_the_conductance_percent": 0.8}, "LAK": {"specific_resistance_fOhm_m2": 0.411, "conductance_per_fOhm_m2": 1.192, "perfect_crystal's_ballistic_conductance_per_fOhm_m2": 2.33, "percent_of_channels_reflected": 48.9, "program's_estimate_of_the_k_sum's_error_in_the_conductance_percent": 0.7}}, "clean_boundary's_specific_resistance_fOhm_m2": {"r²SCAN": 0.368, "PBEsol": 0.385, "LAK": 0.347}, "added_resistance_fOhm_m2": {"r²SCAN": 0.055, "PBEsol": 0.049, "LAK": 0.063}, "added_as_percent_of_the_clean": {"r²SCAN": 15, "PBEsol": 13, "LAK": 18}, "agreement": "All 3 methods with a value have it raise the resistance, by 13% to 18%.", "in_r²SCAN": {"guest's_neighbours_within_1.25_times_its_shortest_bonds_A": {"Rh": [2.34, 2.37, 2.49, 2.66, 2.81, 2.87]}, "widening_over_the_clean_boundary_A": 0.05, "grains'_slide_from_the_start_A": 0.04, "largest_change_in_a_distance_under_3.5_A_from_the_start_A": 0.02, "guest's_Bader_charge_e": -0.39}, "notes_on_the_results": {"doubts": ["In r²SCAN and PBEsol and LAK this cell or the clean one lacks the second, refined self-consistent run, so their difference is less sure."]}}, {"guests_per_nm2": 2.83, "guests'_spacing_along_their_rows_and_between_those_A": [5.4, 6.6], "doubts": ["Some of these results are doubtful; see the notes after them."], "results": {"r²SCAN": {"specific_resistance_fOhm_m2": 0.493, "conductance_per_fOhm_m2": 1.081, "perfect_crystal's_ballistic_conductance_per_fOhm_m2": 2.31, "percent_of_channels_reflected": 53.2, "program's_estimate_of_the_k_sum's_error_in_the_conductance_percent": 0.8}, "PBEsol": {"specific_resistance_fOhm_m2": 0.494, "conductance_per_fOhm_m2": 1.076, "perfect_crystal's_ballistic_conductance_per_fOhm_m2": 2.3, "percent_of_channels_reflected": 53.2, "program's_estimate_of_the_k_sum's_error_in_the_conductance_percent": 0.8}, "LAK": {"specific_resistance_fOhm_m2": 0.488, "conductance_per_fOhm_m2": 1.09, "perfect_crystal's_ballistic_conductance_per_fOhm_m2": 2.33, "percent_of_channels_reflected": 53.2, "program's_estimate_of_the_k_sum's_error_in_the_conductance_percent": 0.7}}, "clean_boundary's_specific_resistance_fOhm_m2": {"r²SCAN": 0.368, "PBEsol": 0.385, "LAK": 0.347}, "added_resistance_fOhm_m2": {"r²SCAN": 0.125, "PBEsol": 0.109, "LAK": 0.141}, "added_as_percent_of_the_clean": {"r²SCAN": 34, "PBEsol": 28, "LAK": 40}, "agreement": "All 3 methods with a value have it raise the resistance, by 28% to 40%.", "in_r²SCAN": {"guest's_neighbours_within_1.25_times_its_shortest_bonds_A": {"Rh": [2.33, 2.35, 2.41, 2.62, 2.84, 2.86]}, "widening_over_the_clean_boundary_A": 0.11, "grains'_slide_from_the_start_A": 0.12, "largest_change_in_a_distance_under_3.5_A_from_the_start_A": 0.2, "guest's_Bader_charge_e": -0.37}, "notes_on_the_results": {"doubts": ["In r²SCAN and PBEsol and LAK this cell or the clean one lacks the second, refined self-consistent run, so their difference is less sure."]}}, {"guests_per_nm2": 5.65, "guests'_spacing_along_their_rows_and_between_those_A": [2.7, 6.6], "doubts": ["Some of these results are doubtful; see the notes after them."], "results": {"r²SCAN": {"specific_resistance_fOhm_m2": 0.61, "conductance_per_fOhm_m2": 0.9597, "perfect_crystal's_ballistic_conductance_per_fOhm_m2": 2.32, "percent_of_channels_reflected": 58.6, "program's_estimate_of_the_k_sum's_error_in_the_conductance_percent": 0.8}, "PBEsol": {"specific_resistance_fOhm_m2": 0.593, "conductance_per_fOhm_m2": 0.9725, "perfect_crystal's_ballistic_conductance_per_fOhm_m2": 2.3, "percent_of_channels_reflected": 57.7, "program's_estimate_of_the_k_sum's_error_in_the_conductance_percent": 0.8}, "LAK": {"specific_resistance_fOhm_m2": 0.627, "conductance_per_fOhm_m2": 0.9474, "perfect_crystal's_ballistic_conductance_per_fOhm_m2": 2.33, "percent_of_channels_reflected": 59.4, "program's_estimate_of_the_k_sum's_error_in_the_conductance_percent": 0.9}}, "clean_boundary's_specific_resistance_fOhm_m2": {"r²SCAN": 0.368, "PBEsol": 0.385, "LAK": 0.347}, "added_resistance_fOhm_m2": {"r²SCAN": 0.243, "PBEsol": 0.207, "LAK": 0.28}, "added_as_percent_of_the_clean": {"r²SCAN": 66, "PBEsol": 54, "LAK": 80}, "agreement": "All 3 methods with a value have it raise the resistance, by 54% to 80%.", "in_r²SCAN": {"guest's_neighbours_within_1.25_times_its_shortest_bonds_A": {"Rh": [2.39, 2.42, 2.72, 2.72, 2.82, 2.83], "Cl": [2.69, 2.69]}, "widening_over_the_clean_boundary_A": 0.18, "grains'_slide_from_the_start_A": 0.0, "largest_change_in_a_distance_under_3.5_A_from_the_start_A": 0.22, "guest's_Bader_charge_e": -0.4}, "notes_on_the_results": {"doubts": ["In r²SCAN and PBEsol and LAK this cell or the clean one lacks the second, refined self-consistent run, so their difference is less sure."]}}], "the_boundary": {"about": "In r²SCAN, for the clean boundary in the periodic bicrystal. A bond joins atoms within 3.24 Å. An atom is disturbed if its neighbours lie, as a root mean square, over a tenth of the shortest bond from their places in either grain.", "lattice_constants_A": [3.801, 3.801, 3.801], "energy_J_m2": 0.969, "excess_volume_A3_per_A2": 0.21, "repeat's_area_A2": 17.7, "the_boundary's_plane_is": "a glide plane", "disturbed_atoms_per_nm2": 33.9, "net_bonds_missing_per_nm2": 22.6, "shortest_distances_A": {"bicrystal": {"Rh–Rh": 2.59}, "bulk": {"Rh–Rh": 2.69}}}, "structure_at_5.65_guests_per_nm2": {"guest's_place_among_the_atoms_between_counted_from_0": 10, "repeat_in_the_plane_A": [[2.6874, 0.0, 0.0], [0.0, 6.5829, 0.0]], "lower_crystal": {"fills_the_heights_below_A": 3.196, "vectors_A": [[-2.6874, 0.0, 0.0], [0.0, -6.5829, 0.0], [1.3437, -2.1943, 0.7758]], "atoms_A": [["Rh", 0.68, 3.827, 6.687]]}, "atoms_between_A": [["Rh", 0.68, 6.019, 3.606], ["Rh", 2.023, 3.821, 4.348], ["Rh", 0.68, 1.634, 5.141], ["Rh", 2.024, 6.031, 5.917], ["Rh", 0.68, 3.825, 6.663], ["Rh", 2.023, 1.612, 7.489], ["Rh", 0.68, 6.01, 8.225], ["Rh", 2.024, 3.853, 8.957], ["Rh", 0.68, 1.686, 9.797], ["Rh", 0.68, 3.942, 11.235], ["Cl", 2.025, 6.305, 11.32], ["Rh", 2.024, 1.929, 12.235], ["Rh", 2.024, 4.922, 13.309], ["Rh", 0.68, 0.575, 14.126], ["Rh", 2.023, 2.759, 14.775], ["Rh", 0.679, 4.927, 15.603], ["Rh", 2.023, 0.537, 16.413], ["Rh", 0.679, 2.737, 17.135], ["Rh", 2.023, 4.923, 17.935], ["Rh", 0.679, 0.537, 18.708], ["Rh", 2.023, 2.734, 19.461], ["Rh", 0.679, 4.923, 20.262], ["Rh", 2.022, 0.534, 21.038], ["Rh", 0.679, 2.728, 21.794]], "upper_crystal": {"fills_the_heights_above_A": 22.197, "vectors_A": [[2.6874, 0.0, 0.0], [0.0, 6.5829, 0.0], [-1.3437, 2.1943, 0.7758]], "atoms_A": [["Rh", 0.679, 0.537, 18.706]]}}, "run_times": ["r²SCAN relaxation between two leads, in our DFT code, 2 runs (42 atoms): 49 to 212 s each on 16 vCPUs (AMD EPYC, Intel Xeon Platinum 8488C).", "r²SCAN relaxation of a bicrystal and its third vector, in our DFT code, 2 runs (128 atoms): 56 to 409 s each on 32 vCPUs (AMD EPYC 9755, Intel Xeon).", "r²SCAN relaxation between two leads, in our DFT code, 2 runs (84 to 168 atoms): 215 to 806 s each on 32 vCPUs (AMD EPYC 9755, Intel Xeon).", "r²SCAN transmission in our DFT code, 2 runs (124 to 248 atoms): 1,938 to 8,111 s each on 32 vCPUs (AMD EPYC 9755, Intel Xeon).", "PBEsol transmission in our DFT code, 2 runs (124 to 248 atoms): 1,795 to 7,119 s each on 32 vCPUs (Intel Xeon).", "LAK transmission in our DFT code, in which at least one calculation stopped for want of memory (248 atoms): 648 s on 32 vCPUs (AMD EPYC).", "LAK transmission in our DFT code (248 atoms): 388 s on one H100.", "r²SCAN transmission in our DFT code, 2 runs (62 atoms): 545 to 1,125 s each on 16 vCPUs (Intel Xeon 6975P-C).", "PBEsol transmission in our DFT code, 2 runs (62 atoms): 888 to 1,674 s each on 16 vCPUs (Intel Xeon 6975P-C, Intel Xeon Platinum 8488C).", "LAK transmission in our DFT code, 2 runs (62 atoms): 691 to 1,428 s each on 16 vCPUs (Intel Xeon 6975P-C).", "r²SCAN relaxation of a bicrystal and its third vector, in our DFT code, 4 runs (32 to 64 atoms): 22 to 192 s each on 16 vCPUs (Intel Xeon 6975P-C, Intel Xeon Platinum 8488C).", "LAK transmission in our DFT code (124 atoms): 3,713 s on 32 vCPUs (Intel Xeon)."]}